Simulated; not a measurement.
{"formula": "KNaCuSi4O10", "space_group": "P-1", "property": "phonon spectrum", "method": {"name": "harmonic phonons by finite displacements in r²SCAN", "program": "The DFT code for the forces and phonopy 4.13 for the interpolation, with our own scripts for the force constants and sums", "known_error": "In our tests of r²SCAN on magnetic insulators, mostly with a U, the highest optical frequency at Γ, without any longitudinal shift, was typically 1% from the measured one and at worst 35% (17 crystals), and the entropy, which lacks the spins' part, up to 22% too low (4)."}, "notes": ["The force constants are from frozen waves at 8 distinct wavevectors, on a superlattice that is at least 13 Å across.", "The LO–TO splitting is from Born charges and ε∞ found by perturbation theory with PBEsol+U, on the crystal as relaxed in PBEsol+U, with a U of 7 eV on Cu, so the longitudinal modes and the highest frequency are less sure than the rest.", "The optical frequencies at Γ are without the shift of the longitudinal modes.", "The sums over the modes are given whether or not the crystal survives to each temperature, and leave out anharmonicity, thermal expansion and the spins' part.", "An instability between the calculated wavevectors could be missed, as could a weak one to a uniform strain.", "The Debye temperature is that of a Debye spectrum with the same mean frequency, and can lie far from the usual one, which rests on the sound waves.", "Wavevectors q are in the reciprocal axes of the conventional cell.", "The remaining notes are on the crystal's structure and ground state.", "r²SCAN can choose the wrong magnetic order, or give one to a crystal that really has none."], "caution": "Some of these results are doubtful; see the notes after them.", "structure": {"cell": {"a": 6.975, "b": 7.976, "c": 9.788, "alpha": 105.4, "beta": 99.36, "gamma": 114.07}, "sites": [["K", "2i", 0.1744, 0.2942, 0.4976], ["Na", "2i", 0.1653, 0.6255, 0.9084], ["Cu", "2i", 0.3307, 0.3665, 0.0866], ["Si", "2i", 0.0636, 0.8533, 0.223], ["Si", "2i", 0.3083, 0.6721, 0.357], ["Si", "2i", 0.3449, 0.1127, 0.7778], ["Si", "2i", 0.461, 0.7834, 0.7099], ["O", "2i", 0.055, 0.3044, 0.942], ["O", "2i", 0.0921, 0.066, 0.7057], ["O", "2i", 0.13, 0.7552, 0.3383], ["O", "2i", 0.2096, 0.453, 0.2428], ["O", "2i", 0.2819, 0.0526, 0.2433], ["O", "2i", 0.3253, 0.898, 0.7708], ["O", "2i", 0.3624, 0.6814, 0.528], ["O", "2i", 0.4216, 0.6079, 0.768], ["O", "2i", 0.462, 0.1688, 0.6533], ["O", "2i", 0.4646, 0.2828, 0.9374]], "relaxed_in": "r²SCAN", "starting_structure": "a measured one from the Crystallography Open Database"}, "values": {"has_imaginary_modes": null, "highest_frequency_cm-1": 1190, "optical_frequencies_at_gamma_cm-1": [52, 64, 67, 76, 81, 94, 97, 101, 108, 114, 116, 125, 128, 134, 144, 151, 151, 162, 162, 169, 175, 182, 184, 193, 197, 200, 217, 217, 221, 230, 238, 240, 249, 254, 259, 267, 268, 276, 294, 308, 309, 321, 329, 332, 343, 347, 354, 371, 378, 380, 390, 400, 406, 415, 422, 427, 432, 454, 461, 465, 465, 485, 491, 502, 504, 520, 526, 583, 587, 625, 662, 684, 684, 705, 748, 756, 786, 787, 791, 976, 983, 993, 994, 1000, 1010, 1011, 1015, 1021, 1027, 1029, 1037, 1070, 1087, 1092, 1108, 1115, 1121, 1135, 1147], "highest_longitudinal_frequency_at_gamma_cm-1": 1189, "frequencies_at_zone_boundary_cm-1": {"q = (1/2, 0, 0)": [6, 63, 77, 82, 83, 90, 94, 99, 100, 102, 108, 109, 117, 122, 127, 141, 141, 148, 150, 151, 153, 161, 161, 169, 173, 180, 181, 192, 194, 204, 207, 217, 227, 227, 238, 246, 257, 258, 278, 280, 283, 290, 301, 312, 320, 324, 333, 344, 347, 358, 379, 380, 387, 389, 402, 408, 413, 418, 433, 443, 452, 457, 469, 469, 482, 489, 510, 519, 533, 557, 573, 576, 613, 664, 691, 696, 710, 743, 769, 774, 792, 796, 971, 983, 989, 998, 1004, 1011, 1015, 1021, 1023, 1031, 1059, 1066, 1073, 1087, 1090, 1108, 1122, 1124, 1150, 1153], "q = (1/2, 1/2, 1/2)": [20, 47, 69, 76, 87, 88, 91, 95, 98, 101, 102, 105, 116, 118, 122, 132, 142, 143, 149, 151, 154, 159, 166, 170, 171, 186, 187, 196, 200, 204, 219, 219, 224, 238, 245, 247, 262, 264, 277, 284, 287, 296, 298, 312, 320, 323, 329, 338, 343, 353, 365, 373, 392, 397, 400, 402, 409, 420, 440, 444, 444, 461, 469, 475, 482, 497, 520, 521, 533, 542, 569, 580, 612, 663, 682, 688, 700, 753, 767, 774, 794, 803, 965, 983, 986, 992, 1006, 1013, 1019, 1021, 1029, 1036, 1053, 1064, 1087, 1094, 1106, 1107, 1119, 1124, 1138, 1139], "q = (0, 0, 1/2)": [32, 33, 49, 67, 75, 76, 86, 88, 100, 101, 105, 110, 125, 128, 128, 134, 136, 146, 153, 157, 158, 165, 166, 173, 175, 176, 183, 186, 202, 205, 212, 214, 222, 232, 247, 249, 254, 266, 270, 276, 279, 288, 293, 312, 316, 332, 338, 349, 356, 356, 371, 378, 388, 397, 399, 408, 412, 420, 426, 435, 452, 462, 464, 474, 487, 500, 502, 508, 524, 525, 583, 587, 625, 667, 682, 684, 700, 756, 763, 782, 787, 793, 977, 982, 992, 997, 997, 1002, 1012, 1017, 1029, 1029, 1044, 1070, 1091, 1095, 1098, 1100, 1124, 1131, 1146, 1161], "q = (1/2, 0, 1/2)": [43, 51, 75, 81, 85, 85, 94, 101, 103, 109, 114, 117, 121, 127, 127, 134, 140, 142, 145, 150, 153, 156, 166, 171, 174, 175, 182, 185, 193, 204, 208, 217, 228, 230, 238, 241, 250, 267, 273, 279, 291, 300, 302, 312, 317, 337, 340, 348, 348, 349, 364, 373, 389, 394, 399, 404, 410, 416, 439, 442, 449, 460, 463, 470, 479, 492, 517, 531, 538, 540, 575, 580, 608, 664, 688, 694, 706, 746, 769, 776, 791, 800, 970, 989, 991, 995, 997, 1013, 1014, 1020, 1022, 1033, 1059, 1062, 1080, 1080, 1090, 1112, 1117, 1123, 1144, 1164], "q = (0, 1/2, 0)": [44, 57, 62, 69, 70, 72, 88, 90, 97, 99, 108, 109, 112, 116, 121, 127, 134, 139, 139, 145, 153, 160, 166, 174, 175, 184, 187, 191, 199, 210, 215, 222, 234, 235, 242, 243, 253, 265, 270, 279, 292, 298, 308, 311, 319, 330, 333, 339, 346, 352, 372, 372, 387, 389, 398, 407, 410, 416, 428, 435, 449, 458, 470, 474, 483, 499, 505, 509, 528, 532, 587, 600, 626, 669, 688, 692, 711, 751, 756, 780, 783, 784, 976, 982, 989, 995, 1000, 1001, 1015, 1018, 1023, 1023, 1042, 1070, 1087, 1091, 1099, 1101, 1115, 1129, 1150, 1183], "q = (1/2, 1/2, 0)": [45, 54, 68, 74, 81, 87, 88, 95, 97, 104, 107, 110, 110, 121, 125, 130, 131, 136, 153, 154, 156, 161, 161, 170, 175, 175, 182, 189, 196, 197, 219, 219, 229, 236, 238, 247, 248, 261, 272, 279, 288, 302, 306, 311, 320, 323, 339, 343, 351, 356, 378, 388, 388, 392, 401, 407, 409, 419, 438, 440, 445, 461, 465, 472, 482, 497, 512, 523, 532, 536, 570, 586, 606, 662, 683, 692, 706, 750, 768, 773, 795, 801, 972, 983, 991, 992, 1001, 1011, 1015, 1020, 1027, 1035, 1060, 1071, 1082, 1096, 1104, 1108, 1117, 1118, 1136, 1145], "q = (0, 1/2, 1/2)": [49, 59, 64, 66, 71, 74, 87, 88, 91, 100, 101, 112, 121, 122, 127, 131, 132, 142, 146, 149, 156, 161, 167, 168, 170, 186, 190, 190, 200, 209, 210, 219, 220, 236, 242, 246, 262, 265, 271, 276, 280, 293, 306, 311, 324, 324, 335, 344, 347, 354, 368, 373, 386, 386, 405, 408, 411, 421, 427, 439, 447, 460, 471, 476, 479, 490, 505, 517, 525, 534, 589, 602, 626, 667, 686, 691, 707, 755, 761, 775, 784, 786, 977, 983, 987, 994, 999, 1008, 1016, 1018, 1022, 1026, 1039, 1054, 1086, 1097, 1098, 1108, 1115, 1117, 1149, 1185]}, "dispersion_cm-1": {"(ζ, 0, 0)": {"ζ = 0": [0, 0, 0, 52, 64, 67, 80, 81, 94, 98, 101, 110, 114, 116, 125, 128, 134, "…", 1092, 1108, 1115, 1135, 1135, 1170], "ζ = 1/4*": [38, 47, 59, 66, 80, 84, 86, 90, 96, 101, 106, 111, 118, 122, 128, "…", 1105, 1116, 1131, 1139, 1164], "ζ = 1/2": [6, 63, 77, 82, 83, 90, 94, 99, 100, 102, 108, 109, 117, 122, 127, "…", 1108, 1122, 1124, 1150, 1153]}, "(0, ζ, 0)": {"ζ = 0": [0, 0, 0, 52, 64, 67, 76, 81, 94, 97, 101, 108, 116, 116, 125, 129, 135, "…", 1108, 1115, 1133, 1135, 1185], "ζ = 1/4*": [30, 36, 55, 59, 68, 70, 78, 84, 90, 98, 102, 109, 113, 116, 126, "…", 1106, 1115, 1128, 1144, 1184], "ζ = 1/2": [44, 57, 62, 69, 70, 71, 88, 91, 97, 99, 108, 109, 112, 116, 121, "…", 1101, 1115, 1129, 1150, 1183]}, "(0, 0, ζ)": {"ζ = 0": [0, 0, 0, 52, 64, 67, 76, 81, 94, 100, 101, 111, 115, 116, 125, 131, 134, "…", 1115, 1118, 1135, 1139, 1156], "ζ = 1/4*": [23, 28, 45, 57, 67, 77, 83, 86, 88, 96, 106, 109, 120, 122, 126, "…", 1107, 1122, 1132, 1143, 1159], "ζ = 1/2": [32, 33, 49, 67, 75, 76, 86, 88, 100, 101, 105, 110, 125, 128, 128, "…", 1100, 1124, 1131, 1146, 1161]}}, "density_of_states": {"bin_width_cm-1": 100, "percent_of_modes": [9, 20, 13, 12, 11, 6, 4, 6, 0, 4, 10, 5]}, "mean_frequency_cm-1": 470, "mean_frequency_by_element_cm-1": {"K": 123, "Na": 162, "Cu": 202, "Si": 599, "O": 511}, "debye_temperature_of_the_mean_frequency_K": 902, "widest_gap_cm-1": 162, "branch_groups": [{"branches": 70, "range_cm-1": [0, 557], "kinetic_energy_percent": {"O": 58, "Si": 16}}, {"branches": 3, "range_cm-1": [569, 626], "kinetic_energy_percent": {"O": 55, "Si": 43}}, {"branches": 1, "range_cm-1": [662, 670], "kinetic_energy_percent": {"Si": 52, "O": 48}}, {"branches": 3, "range_cm-1": [677, 713], "kinetic_energy_percent": {"Si": 54, "O": 46}}, {"branches": 5, "range_cm-1": [743, 803], "kinetic_energy_percent": {"Si": 76, "O": 24}}, {"branches": 20, "range_cm-1": [965, 1190], "kinetic_energy_percent": {"O": 72, "Si": 28}}], "zero_point_energy_meV_per_atom": 87.4, "vibrational_free_energy_meV_per_atom": {"50 K": 87, "100 K": 86, "200 K": 77, "298 K": 61, "600 K": -18, "1000 K": -175}, "vibrational_entropy_J_per_K_mol_atoms": {"50 K": 1.5, "100 K": 5.0, "200 K": 12.1, "298 K": 18.0, "600 K": 31.6, "1000 K": 43.2}, "isochoric_heat_capacity_J_per_K_mol_atoms": {"50 K": 3.1, "100 K": 7.4, "200 K": 13.2, "298 K": 16.7, "600 K": 21.7, "1000 K": 23.6}, "isochoric_specific_heat_at_298_K_J_per_g_K": 0.712, "mean_on_site_force_constant_N_per_m": {"K": 41, "Na": 39, "Cu": 205, "Si": 770, "O": 357}, "rms_displacement_along_one_axis_at_298_K_Å": null, "rms_displacement_along_one_axis_at_0_K_Å": null, "rms_displacement_by_axis_at_298_K_Å": null}, "ground_state": {"method": "r²SCAN", "program": "dft", "energy_above_hull_meV_per_atom": 1, "magnetic_order": "ferromagnetic", "kind_of_order_is_decided_in_this_method": false}, "notes_on_the_results": {"notes": ["No mode is imaginary at the wavevectors that were calculated. Between them the interpolation dips to 15i cm⁻¹ in a few modes, which is probably its own error. Calculated directly at q = (1/2, −1/4, 1/4), where it gave 9i, the lowest mode is 2 cm⁻¹.", "The mode of 6 cm⁻¹ at q = (1/2, 0, 0) is within the calculation's noise of zero, and so might be imaginary.", "The zone's boundary is listed only where a wave doubles the cell. The softest mode there has 71% of its kinetic energy on O and 19% on Si. O moves furthest.", "The displacements are unsettled and may be far off, and the sums at 50 to 200 K are less sure than the rest, since they rest on the longest waves, which the interpolation makes too soft.", "The forces are those of its calculated ferromagnetic order at 0 K.", "The dispersion's lines are in the reciprocal axes of the conventional cell, and run from Γ up to the wave that doubles the primitive cell. A point with * is interpolated, which is least sure for the lowest branches, and can make a real mode imaginary. At ζ = 0 the longitudinal modes have their shift for that direction. Here the interpolation may well make the lowest modes too soft. Only the lowest and the highest modes are listed, and … stands for the rest.", "The remaining notes are on the crystal's structure and ground state.", "The magnetic order is undecided, since the lowest states are too close to rank with confidence.", "The gap depends on the order: in r²SCAN and on the same k-points, another state, with opposed spins and no net moment, has a gap that is 0.09 eV wider.", "Without a U, the gap in r²SCAN of a compound with moments on an open d shell can be several times too narrow."]}, "run_times": {"this_property": ["r²SCAN single point, 512 runs (spin-polarised): from 26 s (34 atoms, 64 k-points) to 7.9 min (136 atoms, 12 k-points) on 16 vCPUs, summing to 15 h.", "PBEsol+U single point, 3 runs (34 atoms, spin-polarised): from 8 s (24 k-points) to 39 s (100 k-points) on 16 vCPUs (AMD EPYC), summing to 56 s.", "PBEsol+U search for the lowest filling of the orbitals (34 atoms, 8 k-points, spin-polarised, light settings): 3.4 min on 4 vCPUs (Intel Xeon).", "PBEsol+U relaxation (34 atoms, 24 k-points, spin-polarised, 7 steps): 49 s on 16 vCPUs (Intel Xeon).", "PBEsol+U single point with band energies, 3 runs (34 atoms, 100 k-points, spin-polarised): from 36 s (bands at 60 k-points) to 74 s (bands at 15 k-points) on 16 vCPUs, summing to 2.5 min.", "PBEsol+U DFPT permittivity and Born charges with their ground state (34 atoms, 48 k-points, further k-points of its own for the field's response, spin-polarised): 98 s on 16 vCPUs (AMD EPYC).", "phonopy, phonon spectrum and thermal properties from given force constants (34 atoms): 24 s on 4 vCPUs (AMD EPYC).", "phonopy, phonon density of states from given force constants (34 atoms): 9 s on 4 vCPUs (AMD EPYC).", "phonopy, phonon dispersion from given force constants (34 atoms): 3 s on 4 vCPUs (AMD EPYC).", "Together these used 249 vCPU-hours."]}}